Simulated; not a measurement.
{"formula": "Sn3(P2O7)2", "space_group": "P2_1/c", "property": "electric field gradients and quadrupole couplings", "method": {"name": "r²SCAN", "program": "dft", "known_error": "In our tests on 74 crystals, 83 quadrupole couplings of various elements lay typically 10% from the measured ones, and within 25% four times in five, though small ones can be far off."}, "notes": ["The gradients are for atoms at rest. Vzz is the tensor's principal value of largest size. A coupling is the size of eQVzz/h, for the isotope's tabulated quadrupole moment Q (Stone, IAEA, INDC(NDS)-0833, 2021). A site's number counts its element's sites in the structure's order.", "Spin–orbit coupling is left out, which can move the gradients at and beside Sn. In our tests it moved some heavy elements' by next to nothing, and Bi's in Bi₂Se₃ by over half.", "The remaining notes are on the crystal's structure and ground state.", "The gap in r²SCAN is typically 20 to 30% too narrow, by our tests."], "caution": "Some of these results are doubtful; see the notes after them.", "values": {"sites": {"Sn1": {"Vzz_1e21_V_per_m2": -8.53, "asymmetry": 0.84}, "Sn2": {"Vzz_1e21_V_per_m2": -21.3, "asymmetry": 0.6}, "P1": {"Vzz_1e21_V_per_m2": 5.18, "asymmetry": 0.37}, "P2": {"Vzz_1e21_V_per_m2": 5.72, "asymmetry": 0.56}, "O1": {"Vzz_1e21_V_per_m2": 11.1, "asymmetry": 0.47, "Vzz_axis": "at 20° to its shortest bond (to P)", "isotope": "17O", "quadrupole_coupling_size_MHz": 6.85, "highest_NQR_line_MHz": 1.97}, "O2": {"Vzz_1e21_V_per_m2": 9.71, "asymmetry": 0.24, "Vzz_axis": "at 14° to its shortest bond (to P)", "isotope": "17O", "quadrupole_coupling_size_MHz": 6.01, "highest_NQR_line_MHz": 1.78}, "O3": {"Vzz_1e21_V_per_m2": 11.2, "asymmetry": 0.63, "Vzz_axis": "at 18° to its shortest bond (to P)", "isotope": "17O", "quadrupole_coupling_size_MHz": 6.9, "highest_NQR_line_MHz": 1.94}, "O4": {"Vzz_1e21_V_per_m2": 11.1, "asymmetry": 0.6, "Vzz_axis": "at 18° to its shortest bond (to P)", "isotope": "17O", "quadrupole_coupling_size_MHz": 6.85, "highest_NQR_line_MHz": 1.94}, "O5": {"Vzz_1e21_V_per_m2": 12.9, "asymmetry": 0.66, "Vzz_axis": "at 31° to its shortest bond (to P)", "isotope": "17O", "quadrupole_coupling_size_MHz": 7.96, "highest_NQR_line_MHz": 2.23}, "O6": {"Vzz_1e21_V_per_m2": 9.89, "asymmetry": 0.34, "Vzz_axis": "towards a neighbouring P", "isotope": "17O", "quadrupole_coupling_size_MHz": 6.12, "highest_NQR_line_MHz": 1.8}, "O7": {"Vzz_1e21_V_per_m2": 9.52, "asymmetry": 0.22, "Vzz_axis": "towards a neighbouring P", "isotope": "17O", "quadrupole_coupling_size_MHz": 5.89, "highest_NQR_line_MHz": 1.75}}}, "structure": {"cell": {"a": 9.184, "b": 8.867, "c": 7.804, "beta": 106.95}, "sites": [["Sn", "2a", 0, 0, 0], ["Sn", "4e", 0.3033, 0.0706, 0.706], ["P", "4e", 0.1385, 0.6836, 0.8716], ["P", "4e", 0.3341, 0.0298, 0.2854], ["O", "4e", -0.0037, 0.1385, 0.7895], ["O", "4e", 0.1489, 0.5943, 1.0389], ["O", "4e", 0.1368, 0.6469, 0.4033], ["O", "4e", 0.194, 0.0988, 0.1461], ["O", "4e", 0.289, 0.6446, 0.8126], ["O", "4e", 0.362, 0.1115, 0.4619], ["O", "4e", 0.5318, 0.5289, 0.2881]], "relaxed_in": "r²SCAN", "starting_structure": "a calculated one from the Alexandria database"}, "ground_state": {"method": "r²SCAN", "program": "dft", "energy_above_hull_meV_per_atom": 34, "magnetic_order": "none"}, "notes_on_the_results": {"notes": ["By Löwdin's projections, O3's p orbital along the axis of Vzz holds 1.51 electrons, and the two across it 1.79 each on average; O4's p orbital along the axis of Vzz holds 1.51 electrons, and the two across it 1.79 each on average; O5's p orbital along the axis of Vzz holds 1.47 electrons, and the two across it 1.79 each on average. These counts move charge from anions to cations, so they compare only between sites with like neighbours, and to about 0.03 electron. In our tests such counts followed large changes of a gradient, but not always those of about 10%.", "Where the asymmetry is near 1, Vzz's sign and axis say little.", "The remaining notes are on the crystal's structure and ground state.", "The crystal's relaxation moved far from the starting structure."]}, "run_times": {"this_property": ["r²SCAN single point with electric field gradients (42 atoms, 72 k-points): 37 s on 16 vCPUs (Intel Xeon).", "r²SCAN single point (42 atoms, 72 k-points): 29 s on 16 vCPUs (AMD EPYC).", "Together these used 18 vCPU-minutes."]}}